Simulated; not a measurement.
{"formula": "CoRhAs", "space_group": "P4/nmm", "property": "Bader charges", "method": {"name": "r²SCAN, with Bader's analysis of the density", "program": "our DFT code", "known_error": "In our tests on over 100 crystals, our DFT code's and VASP's mean charges of an element differed by 0.01 e in the median, and by about 0.3 e at most, in perchlorates, where our DFT code's match a calculation with all the electrons."}, "notes": ["A Bader charge is not an oxidation state: in a salt it's usually smaller, and in an alloy it also counts how the atoms share the space.", "Our own script averages the atoms' charges, and gives any maximum of the density on a bond between two like atoms of a non-metal or metalloid to those atoms.", "Electrons between the atoms, as in an electride, count as an atom's unless the density has a maximum there.", "The remaining notes are on the crystal's structure and ground state.", "r²SCAN puts the magnetic metals Cr, Fe and Co too low in energy beside many of their compounds, so one that has been made can seem unstable, most of all where that element is among its competing phases.", "r²SCAN can give a metal moments that are too large, or that the real one lacks, and can choose the wrong order."], "caution": "The crystal's structure or ground state is in some doubt; see the notes after the results.", "values": {"mean_charges_e": {"Co": 0.16, "Rh": -0.05, "As": -0.1}, "mean_basin_volumes_Å3": {"Co": 10.0, "Rh": 15.5, "As": 13.7}}, "structure": {"origin_choice": 2, "cell": {"a": 3.614, "c": 6.002}, "sites": [["Co", "2a", 0.75, 0.25, 0], ["Rh", "2c", 0.25, 0.25, 0.3622], ["As", "2c", 0.25, 0.25, 0.7564]], "relaxed_in": "r²SCAN", "starting_structure": "a calculated one from the Alexandria database"}, "ground_state": {"method": "r²SCAN", "program": "our DFT code", "energy_above_hull_meV_per_atom": 108, "magnetic_order": "antiferromagnetic"}, "notes_on_the_results": {"notes": ["The remaining notes are on the crystal's structure and ground state.", "In its magnetic order, a distortion strains the crystal by up to 0.6% and shifts atoms by up to 0.02 Å, which is averaged out in the structure that is given."]}, "run_times": {"this_property": ["Our DFT code, r²SCAN single point with Bader charges (12 atoms, 1,024 k-points, spin-polarised): 76 s on 16 vCPUs (AMD EPYC)."]}}